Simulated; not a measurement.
{"defect": "Nb in place of Hf", "place": "0.2 Å into the amorphous HfO₂ from interface 2, amorphous HfO₂ over amorphous SiO₂", "stack": "amorphous HfO₂ on amorphous SiO₂", "series": ["an impurity on one Hf site of amorphous HfO₂ (at atom Hf21) in a stack of amorphous HfO₂ on amorphous SiO₂, by its element"], "model": "The clean cell has 225 atoms and is 11.0 × 11.0 Å in the plane. It repeats 12 Å of amorphous HfO₂ and 12 Å of amorphous SiO₂, with no vacuum. The periodic stack has 12 Å of amorphous HfO₂ and 12 Å of amorphous SiO₂, with two abrupt interfaces and no hydrogen. Both glasses were melted and quenched together, with walls to keep their cations from mixing, on the learned potential NEP89, and then annealed on the learned potential PET-MAD, while a restraint kept the layers from polarising along the normal. This one was chosen from 12 that r²SCAN relaxed, by their energies, gaps, built-in fields and odd coordinations. r²SCAN aged it by keeping whichever of 441 local disturbances lowered it, and relaxed its atoms and its period at a fixed area. It is one model of many possible local structures.", "method": "Plane-wave PAW DFT in our DFT code, with waves that fade out about a cutoff of 510 eV and end at 561, the one k-point (¼, ¼, ¼) and 0.01 eV of Gaussian smearing. The meta-GGA r²SCAN and the screened hybrid HSE06 each relaxed all the atoms, at a fixed lattice. The learned potential PET-MAD, which knows no charge, relaxed 40 starts near this site and proposed 12 forms. Rough neutral single points, and then the relaxed states' orbitals, suggested which charges could be stable with the Fermi level between about -0.5 and 7.0 eV on HSE06's scale below. No charge past ±4 was tried, nor past ±2 in a cell that differs from the clean one only by an O atom or an added H. r²SCAN relaxed the likeliest forms, and some that were built by rule, with the charge +3, +2, +1, 0, −1, −2, −3 or −4. In each charge that it held, it also relaxed any new form among the lowest two that another learned potential found from those forms and 32 or more distortions. That search had two rounds, whose starts and forms are counted together, repeats included. The second had more and other distortions, and handed up to twice as many forms to r²SCAN. HSE06 relaxed the lowest of them and further starts, with the charge +1, 0, −1, −2, −3 or −4. Each charge's lowest state was then solved again, in every functional, with a free spin and a search for lower electronic states. A charge counts only if it stays at the defect. Its periodic images are removed by this study's own solution of Komsa and Pasquarello's model, with a Gaussian charge and a fitted dipole between layers of calculated permittivity, lined up at the far atoms. As a check, HSE06 relaxed each state again in a cell of twice the area, without that search. A layer's band edges are calculated apart, in the same functional on a k-mesh, and lined up by the potential at its inner atoms. They are the bulk material's, and lack a thin layer's confinement, though a monolayer's are those of the lone sheet. A crystal's have r²SCAN's shift from spin–orbit coupling, which nothing else has, and a glass's lie in the tails of its bands. No energy has vibrations or temperature.", "known_errors": "Against 10 measured levels of dangling bonds at Si and SiC under SiO₂, HSE06 was 0.58 eV off on average (28% of the gap). That failed our check, as it did no better between like cases than predicting no change. On Si its +1/0 levels were on average 0.31 eV too low (28%), and its 0/−1 levels 0.13 eV too high (12%). On SiC those of a C adatom over a second-layer C, which may not be the measured centre, were 2.01 eV too high (62%). Against 46 measured levels of main-group defects in bulk crystals, placed in the middle of such stacks' channels, HSE06 gave a value for 43, and was 0.13 eV off on average (7% of the gap). That missed our marks, but beat predicting no change between like cases. Against 24 measured levels of transition metals placed likewise, HSE06 was 0.18 eV off on average (13% of the gap). That passed our check. Against 9 measured levels in insulators, which are less surely assigned, HSE06 gave a value for 7, and was 0.54 eV off on average (8% of the insulator's calculated gap), mostly too low. That missed our marks, but beat predicting no change between like cases. Against 36 measured valence offsets at insulators, HSE06 was 0.73 eV off on average (36% of their size), mostly too low. That missed our marks, but beat predicting no change between like cases. HSE06's isotropic hyperfine couplings were a median of 22% from 9 measured ones. That missed our marks, but beat predicting no change between like cases. This stack's HSE06 barrier for holes from amorphous HfO₂ into amorphous SiO₂, as a mean over its interfaces, is 0.37 eV (36%) under the median of 2 laboratories' measurements. A 4×4 k-mesh moved r²SCAN's formation energies of seven defects by up to 0.03 eV (about 1%) in a stack on Si that is 12 Å wide, and a Si vacancy's by 0.18 eV (about 5%) in one of 11 Å. The search for forms had one round unless the method says two, and it can miss a lower one, above all in a glass. After one round, a harder search put some charge over 0.1 eV lower in r²SCAN in 18 of 70 random defects, by 0.55 eV on average (19% of those formation energies) and up to 1.3. After two, a third round did so in 8 of 50 others, by 0.47 eV on average (23% of those formation energies) and up to 1.0. A state with fewer than two unpaired electrons had our DFT code's light search for lower electronic states, and its standard one lowered none of 180 such states. In 139 defects, VASP's r²SCAN levels on the same structures differed by 0.02 eV on average (0.8% of the first layer's HSE06 gap).", "notes": ["In HSE06 these atoms have left their sites in the clean stack, by up to 1.8 Å: in charge −3 and −4, O170. The energies and levels of such a charge include that rearrangement.", "In charge −2 the atoms ended in different forms in HSE06 and r²SCAN, so part of their difference is one of structure.", "In HSE06's charge −3 and −4 the stack has rebonded well beyond the defect, and an atom over 5 Å away has moved by over 1 Å. Its energy and levels include that rearrangement.", "A cell of twice the area moves HSE06's energy of charge −2 by +0.20 eV, so the values aren't converged to better than that.", "In HSE06's charge −1, −3 and −4 the atoms that have moved or rebonded reach nearly or right across the cell, so that form may need its own periodic images. ", "A level within about 1 eV of an edge of amorphous HfO₂ may be that of a carrier which the glass traps by itself, beside the defect."], "conventions": "Edges, levels and orbitals count from each functional's own valence edge of amorphous HfO₂, where that layer comes nearest to the defect. A formation energy has the Fermi level there, and exchanges atoms with bcc Nb and hcp Hf. A solid element has its r²SCAN structure, a dense k-mesh, and no spin unless it's Cr, Mn, Fe, Co or Ni. A hybrid's energy for a metal is a doubtful zero, as the program often warned there of an unstable state, and its search lowered Co and Ni by 0.1 to 0.3 eV an atom. Atoms keep their numbers in the clean stack. The near atoms' places count from the defect's centre, with z across the layers. Each is at its periodic image nearest that, so a bond may cross the cell's edge. An IAO charge is an atom's charge in our DFT code's intrinsic atomic orbitals. A distortion includes any shift of whole layers against each other, which so small a cell can exaggerate.", "the_site_in_the_clean_stack_in_HSE06": {"atoms": [{"atom": "Hf21", "bonds_angstrom": ["O 2.034", "O 2.037", "O 2.109", "O 2.109", "O 2.209", "O 2.269", "O 2.329"], "iao_charge": 1.64}]}, "band_edges_eV": {"HSE06": {"amorphous HfO₂": {"valence": 0.0, "conduction": 5.55}, "amorphous SiO₂": {"valence": -0.47, "conduction": 7.01}}, "HISS": {"amorphous HfO₂": {"valence": 0.0, "conduction": 6.36}, "amorphous SiO₂": {"valence": -0.58, "conduction": 7.96}}, "TASK": {"amorphous HfO₂": {"valence": 0.0, "conduction": 5.32}, "amorphous SiO₂": {"valence": -0.48, "conduction": 8.01}}, "r²SCAN": {"amorphous HfO₂": {"valence": 0.0, "conduction": 4.44}, "amorphous SiO₂": {"valence": -0.39, "conduction": 5.97}}}, "lowest held charges as the Fermi level rises through the gap of amorphous HfO₂": {"HSE06": ["+1", "0", "−1", "−3", "−4"], "HISS": ["+1", "0", "−1", "−3", "−4"], "TASK": ["+1", "0", "−3", "−4"], "r²SCAN": ["+1", "0", "−1", "−3"]}, "charge_transition_levels": [{"charges": "+1/0", "eV": {"HSE06": 3.12, "HISS": 3.42, "TASK": 2.81, "r²SCAN": 2.48}, "against amorphous HfO₂": {"in the gap": ["HSE06", "HISS", "TASK", "r²SCAN"]}, "in_HSE06": {"both_charges_can_be_the_lowest": true, "mass_weighted_distortion_angstrom_root_u": 4.2, "note": "The two charges differ in their bonds, so the distortion and any relaxation energy include that rebonding, which may have a barrier.", "from the edges of amorphous HfO₂, eV": {"over_valence": 3.12, "under_conduction": 2.44}, "from the edges of amorphous SiO₂, eV": {"over_valence": 3.58, "under_conduction": 3.89}, "at the fixed atoms of charge +1": {"vertical_level_eV": 4.3, "relaxation_energy_eV": 1.19}, "at the fixed atoms of charge 0": {"vertical_level_eV": 1.94, "relaxation_energy_eV": 1.18}, "eV in a cell of twice the area": 3.14}}, {"charges": "0/−1", "eV": {"HSE06": 4.1, "HISS": 4.75, "TASK": 4.15, "r²SCAN": 3.36}, "against amorphous HfO₂": {"in the gap": ["HSE06", "HISS", "TASK", "r²SCAN"]}, "in_HSE06": {"both_charges_can_be_the_lowest": true, "mass_weighted_distortion_angstrom_root_u": 22.0, "note": "The two charges differ in their bonds, so the distortion and any relaxation energy include that rebonding, which may have a barrier.", "from the edges of amorphous HfO₂, eV": {"over_valence": 4.1, "under_conduction": 1.45}, "from the edges of amorphous SiO₂, eV": {"over_valence": 4.57, "under_conduction": 2.9}, "at the fixed atoms of charge 0": {"vertical_level_eV": 5.49, "relaxation_energy_eV": 1.39}, "at the fixed atoms of charge −1": {"vertical_level_eV": 2.59, "relaxation_energy_eV": 1.51}}}, {"charges": "−1/−2", "eV": {"HSE06": 4.74, "HISS": 5.27, "TASK": 4.26, "r²SCAN": 3.79}, "against amorphous HfO₂": {"in the gap": ["HSE06", "HISS", "TASK", "r²SCAN"]}, "in_HSE06": {"both_charges_can_be_the_lowest": false, "mass_weighted_distortion_angstrom_root_u": 10.4, "note": "The two charges differ in their bonds, so the distortion and any relaxation energy include that rebonding, which may have a barrier.", "from the edges of amorphous HfO₂, eV": {"over_valence": 4.74, "under_conduction": 0.81}, "from the edges of amorphous SiO₂, eV": {"over_valence": 5.21, "under_conduction": 2.26}, "at the fixed atoms of charge −1": {"vertical_level_eV": 5.85, "relaxation_energy_eV": 1.11}, "at the fixed atoms of charge −2": {"vertical_level_eV": 3.65, "relaxation_energy_eV": 1.09}}}, {"charges": "−1/−3", "eV": {"HSE06": 4.42, "HISS": 5.02, "TASK": 3.67, "r²SCAN": 3.57}, "against amorphous HfO₂": {"in the gap": ["HSE06", "HISS", "TASK", "r²SCAN"]}, "in_HSE06": {"both_charges_can_be_the_lowest": true, "mass_weighted_distortion_angstrom_root_u": 24.6, "note": "The two charges differ in their bonds, so the distortion and any relaxation energy include that rebonding, which may have a barrier.", "from the edges of amorphous HfO₂, eV": {"over_valence": 4.42, "under_conduction": 1.14}, "from the edges of amorphous SiO₂, eV": {"over_valence": 4.88, "under_conduction": 2.59}}}, {"charges": "−2/−3", "eV": {"HSE06": 4.09, "HISS": 4.76, "TASK": 3.07, "r²SCAN": 3.35}, "against amorphous HfO₂": {"in the gap": ["HSE06", "HISS", "TASK", "r²SCAN"]}, "in_HSE06": {"both_charges_can_be_the_lowest": false, "mass_weighted_distortion_angstrom_root_u": 23.0, "note": "The two charges differ in their bonds, so the distortion and any relaxation energy include that rebonding, which may have a barrier.", "from the edges of amorphous HfO₂, eV": {"over_valence": 4.09, "under_conduction": 1.47}, "from the edges of amorphous SiO₂, eV": {"over_valence": 4.55, "under_conduction": 2.92}, "at the fixed atoms of charge −3": {"vertical_level_eV": 3.04, "relaxation_energy_eV": 1.05}}}, {"charges": "−3/−4", "eV": {"HSE06": 5.48, "HISS": 6.28, "TASK": 5.1, "r²SCAN": 4.64}, "against amorphous HfO₂": {"in the gap": ["HSE06", "HISS", "TASK"], "over the conduction edge": ["r²SCAN"]}, "in_HSE06": {"both_charges_can_be_the_lowest": true, "mass_weighted_distortion_angstrom_root_u": 2.9, "from the edges of amorphous HfO₂, eV": {"over_valence": 5.48, "under_conduction": 0.08}, "from the edges of amorphous SiO₂, eV": {"over_valence": 5.94, "under_conduction": 1.53}, "at the fixed atoms of charge −3": {"vertical_level_eV": 6.11}, "at the fixed atoms of charge −4": {"vertical_level_eV": 4.41, "relaxation_energy_eV": 1.07}}}], "U = E(q+1) + E(q−1) − 2E(q), in eV, by q": {"0": {"HSE06": 0.98, "HISS": 1.33, "TASK": 1.34, "r²SCAN": 0.88}, "−1": {"HSE06": 0.64, "HISS": 0.52, "TASK": 0.11, "r²SCAN": 0.43}, "−2": {"HSE06": -0.66, "HISS": -0.51, "TASK": -1.19, "r²SCAN": -0.44}, "−3": {"HSE06": 1.39, "HISS": 1.53, "TASK": 2.03, "r²SCAN": 1.29}}, "charge_states": [{"charge": "+1", "formation_energy_eV": {"HSE06": 0.06, "HISS": -0.41, "r²SCAN": 0.84}, "in_HSE06": {"net_spin_moment_mu_B": 0, "atoms": [{"atom": "Nb226", "bonds_angstrom": {"O170": 1.918, "O115": 1.943, "O85": 1.946, "O187": 2.053, "O102": 2.146, "O208": 2.197, "O62": 2.268}, "iao_charge": 1.9}, {"atom": "Hf31", "bonds_angstrom": {"O105": 1.988, "O223": 2.113, "O103": 2.126, "O115": 2.129, "O187": 2.158, "O89": 2.263, "O203": 2.367}, "iao_charge": 1.57, "iao_charge_in_the_clean_stack": 1.58}, {"atom": "O85", "bonds_angstrom": {"Si146": 1.658, "Nb226": 1.946}, "bond_angles_degrees": [141.4], "iao_charge": -0.82, "iao_charge_in_the_clean_stack": -0.89}], "new_bonds_angstrom": {"O62–Nb226": 2.27, "O85–Nb226": 1.95, "O102–Nb226": 2.15, "O115–Nb226": 1.94, "O170–Nb226": 1.92, "O187–Nb226": 2.05, "O208–Nb226": 2.2}, "broken_bonds_angstrom": {"Hf31–O85": 2.91}, "largest_move_of_a_host_atom_angstrom": {"within 5 Å": 0.39, "beyond": 0.11}, "localised_orbitals": [{"eV": 3.85, "spin": "both", "filling": 0.0, "share_on_the_near_atoms": 0.95, "largest_shares": {"Nb226": 0.64}}, {"eV": 4.36, "spin": "both", "filling": 0.0, "share_on_the_near_atoms": 0.93, "largest_shares": {"Nb226": 0.6, "O170": 0.09}}, {"eV": 5.13, "spin": "both", "filling": 0.0, "share_on_the_near_atoms": 0.92, "largest_shares": {"Nb226": 0.58}}], "included_correction_for_periodic_images_eV": 0.02, "near_atoms_angstrom": {"Nb226": [-0.03, -0.02, -0.04], "O170": [1.8, -0.42, -0.45], "O115": [-1.63, 0.43, 0.97], "O85": [-0.19, 1.77, -0.78], "O187": [0.62, 1.12, 1.54], "O102": [0.2, -1.43, 1.55], "O208": [-0.17, -2.1, -0.72], "O62": [-1.62, -0.49, -1.59], "Si150": [-1.78, -2.09, -1.0], "Hf31": [-1.17, 2.28, 1.91], "Hf15": [0.38, -0.35, 3.25], "O216": [-2.53, -2.07, 0.41], "Si138": [2.77, -1.06, -1.63], "Si146": [-1.33, 2.93, -1.15], "Hf16": [0.98, -3.2, 0.65], "Si132": [-2.94, 0.53, -1.94], "O63": [2.47, 0.03, 2.68], "O223": [-2.02, 3.37, 0.31], "O103": [-0.82, 1.18, 3.69], "O203": [0.77, 3.58, 2.32], "O89": [-3.19, 1.49, 2.54], "O105": [-1.9, 3.58, 3.22]}}, "change of HSE06's formation energy in a cell of twice the area, eV": -0.03}, {"charge": "0", "formation_energy_eV": {"HSE06": 3.18, "HISS": 3.01, "r²SCAN": 3.32}, "in_HSE06": {"net_spin_moment_mu_B": 1, "atoms": [{"atom": "Nb226", "bonds_angstrom": {"O115": 1.996, "O170": 2.021, "O85": 2.043, "O187": 2.082, "O102": 2.194, "O208": 2.276, "O62": 2.334}, "iao_charge": 1.66}], "new_bonds_angstrom": {"O62–Nb226": 2.33, "O85–Nb226": 2.04, "O102–Nb226": 2.19, "O115–Nb226": 2.0, "O170–Nb226": 2.02, "O187–Nb226": 2.08, "O208–Nb226": 2.28}, "largest_move_of_a_host_atom_angstrom": {"within 5 Å": 0.09, "beyond": 0.06}, "hirshfeld_spins": {"Nb226": 0.8}, "hyperfine_couplings_MHz": [{"atom": "Nb226", "isotope": "Nb-93", "isotropic": -404.8, "principal_values": [-594.9, -380.3, -239.2]}, {"atom": "O115", "isotope": "O-17", "isotropic": 3.2, "principal_values": [-2.8, 5.5, 6.8]}, {"atom": "O208", "isotope": "O-17", "isotropic": 0.3, "principal_values": [-5.9, 2.4, 4.3]}, {"atom": "O187", "isotope": "O-17", "isotropic": 1.8, "principal_values": [-4.0, 4.1, 5.2]}], "localised_orbitals": [{"eV": 2.45, "spin": "up", "filling": 1.0, "share_on_the_near_atoms": 0.96, "largest_shares": {"Nb226": 0.67}}, {"eV": 4.98, "spin": "up", "filling": 0.0, "share_on_the_near_atoms": 0.93, "largest_shares": {"Nb226": 0.63}}, {"eV": 5.39, "spin": "down", "filling": 0.0, "share_on_the_near_atoms": 0.89, "largest_shares": {"Nb226": 0.6}}, {"eV": 5.66, "spin": "up", "filling": 0.0, "share_on_the_near_atoms": 0.72, "largest_shares": {"Nb226": 0.46}}], "included_correction_for_periodic_images_eV": 0.0, "near_atoms_angstrom": {"Nb226": [0.0, 0.0, 0.0], "O115": [-1.63, 0.48, 1.05], "O170": [1.91, -0.6, -0.27], "O85": [-0.24, 1.95, -0.55], "O187": [0.68, 1.13, 1.62], "O102": [0.12, -1.49, 1.61], "O208": [-0.12, -2.14, -0.77], "O62": [-1.6, -0.48, -1.63], "Si150": [-1.72, -2.06, -1.0], "Hf31": [-1.08, 2.32, 1.85], "O216": [-2.5, -2.04, 0.39], "Hf15": [0.39, -0.33, 3.25], "Si138": [2.78, -1.09, -1.57], "Hf16": [1.01, -3.17, 0.65], "Si146": [-1.36, 3.0, -1.1], "Si132": [-2.91, 0.55, -1.94], "O63": [2.5, 0.01, 2.7]}}, "change of HSE06's formation energy in a cell of twice the area, eV": -0.01, "higher_forms_without_the_electronic_search": {"r²SCAN": [{"eV_higher": 0.69, "net_spin_moment_mu_B": 1, "new_bonds_angstrom": {"Hf13–O70": 2.54, "Hf16–O216": 2.35, "Hf22–O216": 2.09, "O62–Nb226": 1.93, "O85–Nb226": 2.22, "O102–Nb226": 2.23, "O115–Si150": 1.62, "O115–Nb226": 2.16, "O170–Nb226": 2.01, "O187–Nb226": 2.27, "O208–Nb226": 2.2}, "broken_bonds_angstrom": {"Hf2–O89": 3.09, "Hf28–O216": 3.96, "Hf31–O115": 4.0, "O62–Si150": 3.1}}]}}, {"charge": "−1", "formation_energy_eV": {"HSE06": 7.28, "HISS": 7.76, "r²SCAN": 6.69}, "in_HSE06": {"net_spin_moment_mu_B": 0, "atoms": [{"atom": "Nb226", "bonds_angstrom": {"O170": 1.859, "O115": 2.064, "O85": 2.094, "O187": 2.134, "O62": 2.248, "O208": 2.282}, "iao_charge": 1.33}, {"atom": "Hf5", "bonds_angstrom": {"O183": 2.011, "O218": 2.071, "O212": 2.081, "O63": 2.089, "O213": 2.111, "O54": 2.202}, "iao_charge": 1.59, "iao_charge_in_the_clean_stack": 1.62}, {"atom": "O170", "bonds_angstrom": {"Si138": 1.618, "Nb226": 1.859}, "bond_angles_degrees": [146.8], "iao_charge": -0.79, "iao_charge_in_the_clean_stack": -0.86}, {"atom": "O214", "bonds_angstrom": {"Hf16": 1.935, "Hf4": 2.139}, "bond_angles_degrees": [138.2], "iao_charge": -0.81, "iao_charge_in_the_clean_stack": -0.82}, {"atom": "Hf15", "bonds_angstrom": {"O102": 1.97, "O103": 2.033, "O73": 2.067, "O187": 2.116, "O63": 2.148, "O115": 2.34}, "iao_charge": 1.4, "iao_charge_in_the_clean_stack": 1.54}, {"atom": "O55", "bonds_angstrom": {"Hf22": 2.023, "Hf18": 2.164, "Hf35": 2.276}, "bond_angles_degrees": [101.0, 121.5, 136.4], "iao_charge": -0.81, "iao_charge_in_the_clean_stack": -0.8}, {"atom": "Hf28", "bonds_angstrom": {"O216": 2.011, "O183": 2.032, "O75": 2.058, "O115": 2.059, "O92": 2.091, "O89": 2.258}, "iao_charge": 1.58, "iao_charge_in_the_clean_stack": 1.59}, {"atom": "O212", "bonds_angstrom": {"Hf13": 2.059, "Hf4": 2.079, "Hf5": 2.081}, "bond_angles_degrees": [100.2, 103.5, 124.7], "iao_charge": -0.76, "iao_charge_in_the_clean_stack": -0.78}], "new_bonds_angstrom": {"Hf15–O115": 2.34, "Hf22–O102": 2.07, "Hf35–O55": 2.28, "Hf37–O186": 2.45, "O62–Nb226": 2.25, "O85–Nb226": 2.09, "O115–Nb226": 2.06, "O170–Nb226": 1.86, "O187–Nb226": 2.13, "O208–Nb226": 2.28}, "broken_bonds_angstrom": {"Hf5–O170": 3.66, "Hf5–O214": 2.87, "Hf15–O55": 3.38, "Hf28–O212": 2.94, "Hf35–O43": 3.17}, "largest_move_of_a_host_atom_angstrom": {"within 5 Å": 1.14, "beyond": 0.97}, "localised_orbitals": [{"eV": 3.01, "spin": "both", "filling": 1.0, "share_on_the_near_atoms": 0.92, "largest_shares": {"Nb226": 0.56, "Hf15": 0.09}}, {"eV": 5.62, "spin": "both", "filling": 0.0, "share_on_the_near_atoms": 0.92, "largest_shares": {"Nb226": 0.61, "O170": 0.1}}, {"eV": 5.79, "spin": "both", "filling": 0.0, "share_on_the_near_atoms": 0.86, "largest_shares": {"Nb226": 0.55, "O170": 0.11}}], "included_correction_for_periodic_images_eV": -0.05, "near_atoms_angstrom": {"Nb226": [0.1, 0.31, -0.29], "O115": [-1.31, 0.43, 1.2], "O208": [-0.21, -1.94, -0.52], "O170": [1.67, 0.03, -1.25], "O187": [0.88, 1.39, 1.37], "O62": [-1.59, -0.31, -1.64], "O85": [-0.35, 2.35, -0.37], "Hf15": [0.37, -0.18, 2.7], "Si150": [-1.78, -1.87, -0.97], "O102": [-0.33, -1.96, 2.23], "Hf31": [-0.93, 2.54, 1.77], "O216": [-2.69, -1.83, 0.31], "Hf16": [0.75, -3.21, 0.85], "Si138": [2.78, -1.04, -1.75], "Hf28": [-3.28, -0.19, 1.31], "Si132": [-2.9, 0.74, -1.9], "O63": [2.5, 0.07, 2.56], "Si146": [-1.49, 3.26, -1.08], "O75": [-3.72, 0.55, -0.55], "O103": [-0.61, 1.39, 3.54], "O213": [3.74, -1.4, -0.49], "O54": [3.81, 1.51, 0.74], "O214": [2.66, -3.02, 1.12], "O89": [-3.07, 1.66, 2.59], "Hf5": [4.13, -0.57, 1.4], "O92": [-3.17, -1.66, 2.8], "O73": [1.06, -0.82, 4.54], "Hf22": [-1.7, -3.12, 3.25], "O183": [-5.16, 0.4, 1.8], "O55": [-1.23, -2.13, 4.95], "O218": [4.23, -1.5, 3.25], "Hf4": [4.47, -3.44, 0.05], "O212": [-5.49, -2.12, 1.28], "Hf18": [0.68, -2.4, 5.93], "Hf13": [-5.0, -2.49, 3.24], "Hf35": [-2.36, -0.94, 6.52]}}, "higher_forms_without_the_electronic_search": {"HSE06": [{"eV_higher": 0.14, "net_spin_moment_mu_B": 2, "new_bonds_angstrom": {"Hf22–O102": 2.52, "O62–Nb226": 2.4, "O85–Nb226": 2.21, "O102–Nb226": 2.29, "O115–Nb226": 2.09, "O170–Nb226": 2.16, "O187–Nb226": 2.1, "O208–Nb226": 2.28}, "broken_bonds_angstrom": {"Hf28–O89": 2.92}}], "r²SCAN": [{"eV_higher": 0.13, "net_spin_moment_mu_B": 2, "new_bonds_angstrom": {"O62–Nb226": 2.39, "O85–Nb226": 2.22, "O102–Nb226": 2.3, "O115–Nb226": 2.09, "O170–Nb226": 2.16, "O187–Nb226": 2.1, "O208–Nb226": 2.29}, "broken_bonds_angstrom": {"Hf28–O89": 2.86}}, {"eV_higher": 0.36, "net_spin_moment_mu_B": 2, "new_bonds_angstrom": {"Hf15–O115": 2.48, "Hf35–O55": 2.29, "Hf37–O186": 2.5, "O62–Nb226": 2.22, "O85–Nb226": 2.16, "O115–Nb226": 2.16, "O170–Nb226": 1.95, "O187–Nb226": 2.11, "O208–Nb226": 2.37}, "broken_bonds_angstrom": {"Hf5–O170": 3.87, "Hf5–O214": 3.01, "Hf15–O55": 3.24, "Hf28–O212": 2.93, "Hf35–O43": 3.17, "Hf37–O184": 3.22}}, {"eV_higher": 1.53, "net_spin_moment_mu_B": 0, "new_bonds_angstrom": {"Hf3–O210": 2.33, "Hf12–O74": 2.7, "Hf12–O214": 2.24, "Hf14–O50": 2.37, "Hf15–O115": 2.79, "Hf15–O170": 2.37, "Hf16–O170": 2.36, "Hf29–O211": 2.71, "Hf35–O55": 2.14, "O62–Nb226": 2.48, "O85–Nb226": 1.98, "O115–Nb226": 2.06, "Si138–Nb226": 2.73, "O170–Nb226": 1.99, "O187–Nb226": 2.03, "O208–Nb226": 2.17}, "broken_bonds_angstrom": {"Hf5–O214": 3.61, "Hf9–O204": 3.13, "Hf11–O69": 3.09, "Hf12–O194": 3.54, "Hf15–O55": 3.15, "Hf20–O50": 2.84, "Hf31–O85": 2.95, "Hf35–O43": 3.34, "Si138–O170": 2.74}}]}}, {"charge": "−2", "formation_energy_eV": {"HSE06": 12.02, "HISS": 13.03, "r²SCAN": 10.48}, "in_HSE06": {"net_spin_moment_mu_B": 1, "atoms": [{"atom": "Nb226", "bonds_angstrom": {"O170": 2.012, "O115": 2.116, "O187": 2.125, "O85": 2.163, "O208": 2.299, "O62": 2.392}, "iao_charge": 1.09}, {"atom": "Hf15", "bonds_angstrom": {"O102": 1.979, "O103": 2.047, "O73": 2.107, "O187": 2.125, "O63": 2.173, "O115": 2.286}, "iao_charge": 1.35, "iao_charge_in_the_clean_stack": 1.54}, {"atom": "O55", "bonds_angstrom": {"Hf22": 2.037, "Hf18": 2.164, "Hf35": 2.277}, "bond_angles_degrees": [101.4, 121.1, 136.7], "iao_charge": -0.81, "iao_charge_in_the_clean_stack": -0.8}, {"atom": "Hf28", "bonds_angstrom": {"O216": 2.023, "O75": 2.046, "O183": 2.05, "O115": 2.078, "O92": 2.109, "O89": 2.221}, "iao_charge": 1.58, "iao_charge_in_the_clean_stack": 1.59}, {"atom": "O212", "bonds_angstrom": {"Hf4": 2.028, "Hf13": 2.032, "Hf5": 2.147}, "bond_angles_degrees": [96.3, 105.1, 129.7], "iao_charge": -0.75, "iao_charge_in_the_clean_stack": -0.78}, {"atom": "Hf35", "bonds_angstrom": {"O108": 1.976, "O171": 1.983, "O160": 2.071, "O79": 2.139, "O224": 2.238, "O55": 2.277}, "iao_charge": 1.54, "iao_charge_in_the_clean_stack": 1.5}, {"atom": "O43", "bonds_angstrom": {"Hf19": 2.049, "Hf14": 2.115, "Hf1": 2.124}, "bond_angles_degrees": [96.7, 106.4, 149.7], "iao_charge": -0.78, "iao_charge_in_the_clean_stack": -0.81}], "new_bonds_angstrom": {"Hf15–O115": 2.29, "Hf22–O102": 2.04, "Hf35–O55": 2.28, "Hf37–O186": 2.45, "O62–Nb226": 2.39, "O85–Nb226": 2.16, "O115–Nb226": 2.12, "O170–Nb226": 2.01, "O187–Nb226": 2.13, "O208–Nb226": 2.3}, "broken_bonds_angstrom": {"Hf15–O55": 3.39, "Hf28–O212": 2.95, "Hf35–O43": 3.19}, "largest_move_of_a_host_atom_angstrom": {"within 5 Å": 0.87, "beyond": 0.98}, "hirshfeld_spins": {"Nb226": 0.86}, "hyperfine_couplings_MHz": [{"atom": "Nb226", "isotope": "Nb-93", "isotropic": -411.8, "principal_values": [-592.4, -323.1, -319.9]}, {"atom": "Hf15", "isotope": "Hf-177", "isotropic": -18.8, "principal_values": [-22.0, -17.4, -17.0]}, {"atom": "O170", "isotope": "O-17", "isotropic": 7.7, "principal_values": [0.3, 10.0, 12.6]}, {"atom": "O115", "isotope": "O-17", "isotropic": 3.3, "principal_values": [-2.4, 4.8, 7.6]}], "localised_orbitals": [{"eV": 3.74, "spin": "up", "filling": 1.0, "share_on_the_near_atoms": 0.94, "largest_shares": {"Nb226": 0.56, "Hf15": 0.11}}, {"eV": 4.02, "spin": "up", "filling": 1.0, "share_on_the_near_atoms": 0.96, "largest_shares": {"Nb226": 0.67}}, {"eV": 4.06, "spin": "down", "filling": 1.0, "share_on_the_near_atoms": 0.92, "largest_shares": {"Nb226": 0.47, "Hf15": 0.16}}], "included_correction_for_periodic_images_eV": -0.01, "near_atoms_angstrom": {"Nb226": [0.19, 0.25, -0.18], "O115": [-1.33, 0.53, 1.27], "O208": [-0.15, -1.99, -0.56], "O170": [2.08, -0.44, -0.29], "O187": [0.92, 1.45, 1.42], "O62": [-1.54, -0.35, -1.72], "O85": [-0.28, 2.35, -0.41], "Si150": [-1.71, -1.87, -0.99], "Hf15": [0.32, -0.14, 2.7], "O102": [-0.32, -1.95, 2.23], "O216": [-2.66, -1.78, 0.27], "Hf31": [-0.84, 2.58, 1.73], "Hf16": [0.86, -3.09, 0.85], "Si138": [2.85, -1.03, -1.58], "Si132": [-2.81, 0.74, -1.91], "Hf28": [-3.29, -0.15, 1.29], "O63": [2.48, 0.07, 2.56], "Si146": [-1.42, 3.25, -1.1], "O75": [-3.64, 0.63, -0.56], "O103": [-0.61, 1.47, 3.56], "Hf5": [3.96, -0.68, 1.26], "O89": [-3.17, 1.58, 2.67], "O92": [-3.15, -1.65, 2.77], "O73": [1.06, -0.82, 4.55], "Hf22": [-1.68, -3.12, 3.21], "O183": [-5.23, 0.33, 1.75], "O55": [-1.24, -2.14, 4.94], "Hf4": [4.65, -3.42, -0.06], "O212": [-5.47, -2.15, 1.26], "O108": [-3.04, 0.42, 5.25], "Hf18": [0.69, -2.38, 5.9], "Hf13": [-5.0, -2.43, 3.22], "Hf35": [-2.38, -0.94, 6.51], "O171": [-0.51, -1.13, 7.17], "O160": [-2.93, -2.87, 7.03], "O79": [-2.32, 0.42, 8.16], "O224": [-4.41, -0.56, 7.37], "Hf14": [-1.66, -3.43, 8.62], "O43": [-2.89, -1.95, 9.49], "Hf1": [-4.06, -0.19, 9.3], "Hf19": [-3.95, -3.21, 10.71]}}, "change of HSE06's formation energy in a cell of twice the area, eV": 0.2, "higher_forms_without_the_electronic_search": {"r²SCAN": [{"eV_higher": 0.18, "net_spin_moment_mu_B": 1, "new_bonds_angstrom": {"Hf15–O115": 2.3, "Hf35–O55": 2.26, "Hf37–O186": 2.47, "O62–Nb226": 2.39, "O85–Nb226": 2.17, "O115–Nb226": 2.12, "O170–Nb226": 2.01, "O187–Nb226": 2.13, "O208–Nb226": 2.3}, "broken_bonds_angstrom": {"Hf15–O55": 3.38, "Hf28–O212": 2.91, "Hf35–O43": 3.19, "Hf37–O184": 3.26}}, {"eV_higher": 0.27, "net_spin_moment_mu_B": 1, "new_bonds_angstrom": {"Hf15–O115": 2.29, "Hf35–O55": 2.23, "Hf37–O186": 2.49, "O62–Nb226": 2.59, "O85–Nb226": 2.16, "O115–Nb226": 2.17, "O170–Nb226": 1.96, "O187–Nb226": 2.1, "O208–Nb226": 2.22}, "broken_bonds_angstrom": {"Hf5–O170": 3.9, "Hf5–O214": 2.86, "Hf15–O55": 3.42, "Hf28–O212": 2.96, "Hf35–O43": 3.19, "Hf37–O184": 3.27}}, {"eV_higher": 0.36, "net_spin_moment_mu_B": 1, "new_bonds_angstrom": {"Hf15–O115": 2.29, "Hf15–O170": 2.18, "Hf16–O170": 2.24, "Hf35–O55": 2.22, "Hf37–O186": 2.59, "O62–Nb226": 2.36, "O85–Nb226": 2.11, "O115–Nb226": 2.25, "Si138–Nb226": 2.67, "O170–Nb226": 1.91, "O187–Nb226": 2.24, "O208–Nb226": 2.29}, "broken_bonds_angstrom": {"Hf5–O170": 2.85, "Hf5–O214": 3.13, "Hf15–O55": 3.4, "Hf28–O212": 2.97, "Hf35–O43": 3.19, "Hf37–O184": 3.19, "Si138–O170": 2.75}}, {"eV_higher": 0.59, "net_spin_moment_mu_B": 3, "new_bonds_angstrom": {"Hf15–O115": 2.61, "Hf35–O55": 2.33, "Hf37–O186": 2.54, "O62–Nb226": 2.4, "O85–Nb226": 2.21, "O115–Nb226": 2.18, "O170–Nb226": 2.13, "O187–Nb226": 2.17, "O208–Nb226": 2.36}, "broken_bonds_angstrom": {"Hf15–O55": 3.22, "Hf28–O212": 2.87, "Hf35–O43": 3.17, "Hf37–O184": 3.17}}, {"eV_higher": 0.78, "net_spin_moment_mu_B": 3, "new_bonds_angstrom": {"Hf15–O115": 2.27, "Hf35–O55": 2.26, "Hf37–O186": 2.48, "O62–Nb226": 2.43, "O85–Nb226": 2.19, "O115–Nb226": 2.21, "O170–Nb226": 2.07, "O187–Nb226": 2.16, "O208–Nb226": 2.37}, "broken_bonds_angstrom": {"Hf5–O170": 3.97, "Hf5–O214": 3.02, "Hf15–O55": 3.3, "Hf28–O212": 2.99, "Hf35–O43": 3.19, "Hf37–O184": 3.26}}, {"eV_higher": 1.28, "net_spin_moment_mu_B": 1, "new_bonds_angstrom": {"Hf15–O115": 2.27, "Hf35–O55": 2.3, "Hf37–O186": 2.45, "O62–Nb226": 2.33, "O85–Nb226": 1.71, "O115–Nb226": 2.38, "Si146–Nb226": 2.68, "O170–Nb226": 2.14, "O187–Nb226": 2.11}, "broken_bonds_angstrom": {"Hf5–O170": 2.97, "Hf15–O55": 3.36, "Hf28–O212": 2.96, "Hf31–O85": 4.24, "Hf35–O43": 3.22, "Hf37–O184": 3.29, "O85–Si146": 2.73}}]}}, {"charge": "−3", "formation_energy_eV": {"HSE06": 16.11, "HISS": 17.79, "r²SCAN": 13.83}, "in_HSE06": {"net_spin_moment_mu_B": 2, "atoms": [{"atom": "Nb226", "bonds_angstrom": {"O187": 2.124, "O208": 2.218, "O85": 2.222, "O170": 2.248, "O115": 2.282, "O62": 2.409, "Si138": 2.589}, "iao_charge": 1.13}, {"atom": "Hf5", "bonds_angstrom": {"O183": 2.073, "O63": 2.105, "O218": 2.106, "O212": 2.123, "O213": 2.156, "O54": 2.222, "O170": 2.459}, "iao_charge": 1.61, "iao_charge_in_the_clean_stack": 1.62}, {"atom": "O214", "bonds_angstrom": {"Hf12": 2.105, "Hf16": 2.132, "Hf4": 2.321}, "bond_angles_degrees": [96.6, 120.7, 141.7], "iao_charge": -0.84, "iao_charge_in_the_clean_stack": -0.82}, {"atom": "Hf7", "bonds_angstrom": {"O202": 1.985, "O219": 2.027, "O224": 2.079, "O108": 2.092, "O189": 2.099, "O184": 2.203}, "iao_charge": 1.49, "iao_charge_in_the_clean_stack": 1.49}, {"atom": "O211", "bonds_angstrom": {"Hf17": 2.143, "Hf26": 2.186, "Hf2": 2.217, "Hf29": 2.392}, "bond_angles_degrees": [84.3, 95.3, 103.5, 104.3, 122.1, 132.0], "iao_charge": -0.8, "iao_charge_in_the_clean_stack": -0.8}, {"atom": "Hf9", "bonds_angstrom": {"O160": 2.005, "O163": 2.045, "O56": 2.046, "O113": 2.072, "O184": 2.092}, "iao_charge": 1.57, "iao_charge_in_the_clean_stack": 1.58}, {"atom": "O204", "bonds_angstrom": {"Hf12": 2.02, "Hf13": 2.137, "Hf11": 2.139}, "bond_angles_degrees": [101.7, 119.0, 133.4], "iao_charge": -0.76, "iao_charge_in_the_clean_stack": -0.78}, {"atom": "Hf11", "bonds_angstrom": {"O194": 2.043, "O181": 2.077, "O65": 2.091, "O84": 2.099, "O204": 2.139, "O163": 2.239}, "iao_charge": 1.59, "iao_charge_in_the_clean_stack": 1.6}], "new_bonds_angstrom": {"Hf12–O74": 2.76, "Hf12–O214": 2.11, "Hf14–O50": 2.32, "Hf15–O115": 2.28, "Hf15–O170": 2.21, "Hf16–O170": 2.14, "Hf22–O102": 2.0, "Hf29–O211": 2.39, "Hf35–O55": 2.17, "Hf39–O105": 2.39, "O62–Nb226": 2.41, "O85–Nb226": 2.22, "O115–Nb226": 2.28, "Si138–Nb226": 2.59, "O170–Nb226": 2.25, "O187–Nb226": 2.12, "O208–Nb226": 2.22}, "broken_bonds_angstrom": {"Hf5–O214": 3.64, "Hf7–O211": 3.03, "Hf9–O204": 3.24, "Hf11–O69": 3.13, "Hf12–O194": 3.61, "Hf15–O55": 3.38, "Hf20–O50": 2.96, "Hf28–O212": 3.01, "Hf35–O43": 3.32, "Si138–O170": 2.86}, "largest_move_of_a_host_atom_angstrom": {"within 5 Å": 1.66, "beyond": 1.06}, "hirshfeld_spins": {"Nb226": 1.55}, "hyperfine_couplings_MHz": [{"atom": "Nb226", "isotope": "Nb-93", "isotropic": -116.7, "principal_values": [-167.4, -146.8, -35.9]}, {"atom": "Si138", "isotope": "Si-29", "isotropic": 72.7, "principal_values": [70.6, 71.4, 75.9]}, {"atom": "O170", "isotope": "O-17", "isotropic": 0.7, "principal_values": [-5.4, 2.2, 5.3]}, {"atom": "Hf15", "isotope": "Hf-177", "isotropic": -4.4, "principal_values": [-5.2, -4.8, -3.1]}], "localised_orbitals": [{"eV": 1.86, "spin": "up", "filling": 1.0, "share_on_the_near_atoms": 0.86, "largest_shares": {"Si138": 0.4, "Nb226": 0.22, "O67": 0.07, "O60": 0.06}}, {"eV": 2.18, "spin": "down", "filling": 1.0, "share_on_the_near_atoms": 0.87, "largest_shares": {"Si138": 0.44, "Nb226": 0.2, "O67": 0.07}}, {"eV": 3.16, "spin": "up", "filling": 1.0, "share_on_the_near_atoms": 0.96, "largest_shares": {"Nb226": 0.67}}, {"eV": 3.56, "spin": "up", "filling": 1.0, "share_on_the_near_atoms": 0.95, "largest_shares": {"Nb226": 0.69}}, {"eV": 6.16, "spin": "down", "filling": 0.0, "share_on_the_near_atoms": 0.81, "largest_shares": {"Nb226": 0.43, "Hf15": 0.1}}], "included_correction_for_periodic_images_eV": 0.03, "near_atoms_angstrom": {"Nb226": [0.4, 0.06, -0.18], "O115": [-1.27, 0.36, 1.35], "O208": [-0.15, -2.08, -0.46], "O187": [0.97, 1.3, 1.45], "O85": [-0.3, 2.15, -0.41], "O62": [-1.45, -0.36, -1.67], "O170": [1.66, -1.21, 1.18], "Si150": [-1.68, -1.88, -0.95], "Hf15": [0.42, -0.26, 2.74], "Si138": [2.4, -0.84, -1.56], "O102": [-0.44, -1.99, 2.33], "Hf31": [-0.91, 2.41, 1.73], "O216": [-2.7, -1.79, 0.25], "Si132": [-2.73, 0.71, -1.89], "Hf16": [0.95, -3.22, 0.98], "Si146": [-1.35, 3.17, -1.08], "O63": [2.68, 0.33, 2.82], "O213": [3.63, -1.43, -0.51], "O54": [3.74, 1.62, 0.68], "Hf5": [4.0, -0.47, 1.38], "O214": [2.94, -3.95, 1.21], "O218": [4.19, -1.47, 3.23], "O183": [-5.2, 0.48, 1.73], "Hf2": [-2.05, 2.26, 4.67], "Hf4": [4.63, -3.27, -0.23], "O212": [5.39, -2.06, 1.25], "O108": [-3.05, 0.5, 5.3], "Hf26": [-4.99, 2.37, 2.82], "O181": [2.71, -2.55, 5.19], "Hf13": [-5.11, -2.56, 3.2], "O202": [5.04, 1.08, 4.12], "O113": [-3.71, -3.79, 4.31], "O65": [2.42, 5.48, 3.44], "O211": [-4.14, 3.02, 4.72], "O84": [1.08, -4.48, 5.37], "Hf12": [4.05, -5.45, 2.18], "O204": [4.66, -4.23, 3.67], "Hf29": [-3.12, 5.12, 4.19], "O184": [-5.01, -1.79, 5.13], "O189": [4.01, -0.24, 6.41], "Hf11": [3.16, -4.58, 5.16], "Hf7": [-5.09, 0.32, 5.74], "O160": [-2.82, -2.84, 7.12], "O194": [4.05, 4.65, 5.68], "Hf9": [-4.48, -3.5, 6.21], "O224": [-4.32, -0.68, 7.39], "O219": [5.21, 1.88, 6.83], "O163": [4.6, -3.97, 6.76], "Hf17": [-5.35, 3.78, 6.31], "O56": [-4.22, 5.49, 5.99]}}, "higher_forms_without_the_electronic_search": {"r²SCAN": [{"eV_higher": 0.38, "net_spin_moment_mu_B": 0, "new_bonds_angstrom": {"Hf12–O74": 2.78, "Hf12–O214": 2.11, "Hf14–O50": 2.35, "Hf15–O115": 2.26, "Hf15–O170": 2.21, "Hf16–O170": 2.11, "Hf29–O211": 2.36, "Hf35–O55": 2.16, "Hf39–O105": 2.41, "O62–Nb226": 2.51, "O85–Nb226": 2.19, "O115–Nb226": 2.27, "Si138–Nb226": 2.61, "O170–Nb226": 2.4, "O187–Nb226": 2.03, "O208–Nb226": 2.1}, "broken_bonds_angstrom": {"Hf5–O214": 3.68, "Hf7–O211": 3.08, "Hf9–O204": 3.24, "Hf11–O69": 3.08, "Hf12–O194": 3.59, "Hf15–O55": 3.42, "Hf20–O50": 2.9, "Hf28–O212": 2.98, "Hf35–O43": 3.32, "Hf37–O184": 3.2, "Si138–O170": 2.95}}, {"eV_higher": 1.57, "net_spin_moment_mu_B": 2, "new_bonds_angstrom": {"Hf15–O115": 2.32, "Hf16–O216": 2.23, "Hf22–O216": 2.13, "Hf28–Si150": 2.75, "Hf35–O55": 2.14, "Hf37–O186": 2.5, "O62–Nb226": 1.98, "O85–Nb226": 2.18, "O115–Nb226": 2.17, "O170–Nb226": 1.97, "O187–Nb226": 2.24, "O208–Nb226": 2.23}, "broken_bonds_angstrom": {"Hf5–O170": 3.61, "Hf5–O214": 2.85, "Hf15–O55": 3.33, "Hf28–O212": 3.05, "Hf28–O216": 3.54, "Hf35–O43": 3.28, "Hf37–O184": 3.3, "O62–Si150": 2.99}}, {"eV_higher": 1.7, "net_spin_moment_mu_B": 2, "new_bonds_angstrom": {"Hf15–O115": 2.26, "Hf35–O55": 2.22, "Hf37–O186": 2.49, "O62–Nb226": 2.55, "O85–Nb226": 2.27, "O115–Nb226": 2.23, "O170–Nb226": 2.07, "O187–Nb226": 2.15, "O208–Nb226": 2.3}, "broken_bonds_angstrom": {"Hf5–O170": 3.89, "Hf15–O55": 3.44, "Hf28–O212": 3.0, "Hf35–O43": 3.2, "Hf37–O184": 3.28}}, {"eV_higher": 1.77, "net_spin_moment_mu_B": 2, "new_bonds_angstrom": {"Hf5–O208": 2.36, "Hf15–O115": 2.31, "Hf15–O208": 2.19, "Hf16–Si150": 2.94, "Hf35–O55": 2.2, "Hf37–O186": 2.49, "O62–Nb226": 2.3, "O85–Nb226": 2.14, "O115–Nb226": 2.21, "O170–Nb226": 1.98, "O187–Nb226": 2.11, "O208–Nb226": 2.22}, "broken_bonds_angstrom": {"Hf5–O170": 3.7, "Hf5–O214": 3.17, "Hf15–O55": 3.49, "Hf28–O212": 3.14, "Hf32–O54": 3.33, "Hf35–O43": 3.22, "Hf37–O184": 3.15, "Si150–O208": 3.65}}, {"eV_higher": 1.81, "net_spin_moment_mu_B": 2, "new_bonds_angstrom": {"Hf15–O115": 2.38, "Hf35–O55": 2.24, "Hf37–O186": 2.46, "O62–Nb226": 2.48, "O85–Nb226": 2.29, "O115–Nb226": 2.21, "O170–Nb226": 2.12, "O187–Nb226": 2.14, "O208–Nb226": 2.29}, "broken_bonds_angstrom": {"Hf15–O55": 3.41, "Hf28–O212": 2.92, "Hf31–O89": 2.84, "Hf35–O43": 3.19, "Hf37–O184": 3.26}}, {"eV_higher": 1.94, "net_spin_moment_mu_B": 0, "new_bonds_angstrom": {"Hf15–O115": 2.24, "Hf35–O55": 2.22, "Hf37–O186": 2.55, "O85–Nb226": 2.23, "O115–Nb226": 2.27, "O170–Nb226": 1.98, "O187–Nb226": 2.06, "O208–Nb226": 2.17}, "broken_bonds_angstrom": {"Hf5–O170": 3.82, "Hf15–O55": 3.42, "Hf28–O212": 3.0, "Hf35–O43": 3.19, "Hf37–O184": 3.23}}]}}, {"charge": "−4", "formation_energy_eV": {"HSE06": 21.59, "HISS": 24.07, "r²SCAN": 18.47}, "in_HSE06": {"net_spin_moment_mu_B": 1, "atoms": [{"atom": "Nb226", "bonds_angstrom": {"O187": 2.118, "O208": 2.218, "O85": 2.306, "O115": 2.312, "O170": 2.392, "Si138": 2.526, "O62": 2.543}, "iao_charge": 0.83}, {"atom": "Hf5", "bonds_angstrom": {"O63": 2.084, "O183": 2.126, "O212": 2.135, "O218": 2.141, "O213": 2.157, "O54": 2.224, "O170": 2.309}, "iao_charge": 1.6, "iao_charge_in_the_clean_stack": 1.62}, {"atom": "O214", "bonds_angstrom": {"Hf12": 2.069, "Hf16": 2.159, "Hf4": 2.315}, "bond_angles_degrees": [97.6, 119.5, 142.6], "iao_charge": -0.84, "iao_charge_in_the_clean_stack": -0.82}, {"atom": "Hf7", "bonds_angstrom": {"O202": 1.971, "O219": 2.041, "O224": 2.088, "O189": 2.095, "O108": 2.096, "O184": 2.178}, "iao_charge": 1.49, "iao_charge_in_the_clean_stack": 1.49}, {"atom": "O211", "bonds_angstrom": {"Hf17": 2.126, "Hf26": 2.207, "Hf2": 2.23, "Hf29": 2.353}, "bond_angles_degrees": [84.7, 96.6, 103.0, 104.1, 122.0, 132.8], "iao_charge": -0.8, "iao_charge_in_the_clean_stack": -0.8}, {"atom": "Hf9", "bonds_angstrom": {"O160": 2.006, "O56": 2.042, "O163": 2.043, "O113": 2.063, "O184": 2.081}, "iao_charge": 1.56, "iao_charge_in_the_clean_stack": 1.58}, {"atom": "O204", "bonds_angstrom": {"Hf12": 2.028, "Hf11": 2.13, "Hf13": 2.136}, "bond_angles_degrees": [102.0, 118.5, 133.6], "iao_charge": -0.77, "iao_charge_in_the_clean_stack": -0.78}, {"atom": "Hf11", "bonds_angstrom": {"O194": 2.053, "O181": 2.066, "O65": 2.075, "O84": 2.105, "O204": 2.13, "O163": 2.252}, "iao_charge": 1.58, "iao_charge_in_the_clean_stack": 1.6}], "new_bonds_angstrom": {"Hf12–O74": 2.79, "Hf12–O214": 2.07, "Hf14–O50": 2.33, "Hf15–O115": 2.23, "Hf15–O170": 2.21, "Hf16–O170": 2.1, "Hf22–O102": 1.99, "Hf29–O211": 2.35, "Hf35–O55": 2.15, "Hf39–O105": 2.38, "O62–Nb226": 2.54, "O85–Nb226": 2.31, "O115–Nb226": 2.31, "Si138–Nb226": 2.53, "O170–Nb226": 2.39, "O187–Nb226": 2.12, "O208–Nb226": 2.22}, "broken_bonds_angstrom": {"Hf5–O214": 3.67, "Hf7–O211": 3.07, "Hf9–O204": 3.23, "Hf11–O69": 3.13, "Hf12–O194": 3.64, "Hf15–O55": 3.45, "Hf20–O50": 2.96, "Hf28–O212": 3.06, "Hf35–O43": 3.34, "Si138–O170": 2.95}, "largest_move_of_a_host_atom_angstrom": {"within 5 Å": 1.81, "beyond": 1.06}, "hirshfeld_spins": {"Nb226": 0.77}, "hyperfine_couplings_MHz": [{"atom": "Nb226", "isotope": "Nb-93", "isotropic": -110.2, "principal_values": [-265.3, -38.0, -27.2]}, {"atom": "Si138", "isotope": "Si-29", "isotropic": 81.8, "principal_values": [74.9, 84.1, 86.5]}, {"atom": "O208", "isotope": "O-17", "isotropic": -1.2, "principal_values": [-11.8, 3.4, 4.8]}, {"atom": "O187", "isotope": "O-17", "isotropic": 3.4, "principal_values": [-2.4, 5.5, 7.2]}], "localised_orbitals": [{"eV": 2.56, "spin": "down", "filling": 1.0, "share_on_the_near_atoms": 0.87, "largest_shares": {"Si138": 0.46, "Nb226": 0.2}}, {"eV": 4.44, "spin": "up", "filling": 1.0, "share_on_the_near_atoms": 0.93, "largest_shares": {"Nb226": 0.61}}, {"eV": 4.56, "spin": "up", "filling": 1.0, "share_on_the_near_atoms": 0.94, "largest_shares": {"Nb226": 0.65}}, {"eV": 4.79, "spin": "down", "filling": 1.0, "share_on_the_near_atoms": 0.92, "largest_shares": {"Nb226": 0.57, "Hf15": 0.11}}], "included_correction_for_periodic_images_eV": 0.34, "near_atoms_angstrom": {"Nb226": [0.46, 0.03, -0.13], "O115": [-1.3, 0.41, 1.32], "O208": [-0.15, -2.08, -0.43], "O187": [1.0, 1.34, 1.45], "O85": [-0.27, 2.2, -0.4], "O62": [-1.49, -0.38, -1.7], "O170": [1.8, -1.33, 1.31], "Hf15": [0.38, -0.27, 2.62], "Si150": [-1.68, -1.87, -0.94], "Si138": [2.38, -0.81, -1.54], "O102": [-0.51, -2.0, 2.26], "Hf31": [-0.88, 2.43, 1.71], "O216": [-2.72, -1.78, 0.25], "Si132": [-2.74, 0.71, -1.89], "Hf16": [0.95, -3.22, 0.99], "Si146": [-1.34, 3.18, -1.08], "O63": [2.73, 0.37, 2.82], "O213": [3.66, -1.45, -0.54], "O54": [3.77, 1.62, 0.66], "Hf5": [3.95, -0.48, 1.36], "O214": [2.95, -4.01, 1.19], "O183": [-5.19, 0.48, 1.75], "O218": [4.21, -1.43, 3.26], "Hf2": [-2.05, 2.25, 4.65], "Hf4": [4.62, -3.28, -0.24], "O212": [5.36, -2.09, 1.26], "O108": [-3.05, 0.51, 5.31], "Hf26": [-4.99, 2.37, 2.81], "O181": [2.71, -2.56, 5.2], "Hf13": [-5.12, -2.54, 3.19], "O202": [5.06, 1.13, 4.14], "O113": [-3.72, -3.81, 4.31], "O65": [2.43, 5.47, 3.46], "O211": [-4.13, 3.05, 4.72], "O84": [1.07, -4.47, 5.37], "Hf12": [4.06, -5.45, 2.18], "O204": [4.65, -4.22, 3.68], "Hf29": [-3.12, 5.11, 4.19], "O184": [-4.97, -1.79, 5.14], "O189": [4.0, -0.24, 6.39], "Hf11": [3.16, -4.57, 5.16], "Hf7": [-5.1, 0.31, 5.72], "O160": [-2.82, -2.84, 7.13], "O194": [4.06, 4.66, 5.71], "Hf9": [-4.47, -3.51, 6.21], "O224": [-4.32, -0.66, 7.4], "O219": [5.22, 1.88, 6.84], "Hf17": [-5.34, 3.77, 6.31], "O163": [4.61, -3.96, 6.76], "O56": [-4.21, 5.48, 6.01]}}}], "to_add_to_HSE06's_formation_energies_eV": {"with Hf from amorphous HfO₂ that is in equilibrium with the element O": -10.39}, "charges_tried_and_not_held": {"r²SCAN": {"+3": "a hole lay in the stack's own filled states, wholly or in part", "+2": "a hole lay in the stack's own filled states, wholly or in part"}}, "agreement_of_the_functionals": {"formation_energies_of_one_sign": "5 of 6"}, "run_times": ["r²SCAN relaxation in our DFT code (225 atoms): 109 s on 16 vCPUs (AMD EPYC).", "search of the defect's forms with the learned potential PET-MAD, 2 runs (225 atoms): 184 to 349 s each on 16 vCPUs (AMD EPYC, Intel Xeon).", "r²SCAN single point with a search for lower states in our DFT code (225 atoms): 203 s on 16 vCPUs (AMD EPYC).", "r²SCAN rough single points on the proposed forms in our DFT code, 4 runs (225 atoms): 72 to 201 s each on 16 vCPUs (AMD EPYC, AMD EPYC 9755, Intel Xeon 6975P-C).", "r²SCAN relaxation in our DFT code, 49 runs (225 atoms): 13 to 40 s each on one H100.", "relaxations with a learned potential, and not DFT, 10 runs (225 atoms): 8 to 23 s each on one shared H100.", "r²SCAN single point with a search for lower states in our DFT code, 8 runs (225 atoms): 15 to 24 s each on one H100.", "HSE06 relaxation in our DFT code (225 atoms): 633 s on 16 vCPUs (AMD EPYC).", "HSE06 single point with a search for lower states in our DFT code (225 atoms): 48 s on one H200.", "HSE06 relaxation in our DFT code, 15 runs (225 to 450 atoms): 21 to 172 s each on one H100.", "HSE06 single point with a search for lower states in our DFT code, 15 runs (225 atoms): 42 to 206 s each on one H100.", "HISS single point with a search for lower states in our DFT code, 6 runs (225 atoms): 66 to 166 s each on one H100.", "HISS single point with a search for lower states in our DFT code (225 atoms): 75 s on one H200.", "TASK single point with a search for lower states in our DFT code, 6 runs (225 atoms): 15 to 30 s each on one H100.", "TASK single point with a search for lower states in our DFT code (225 atoms): 191 s on 16 vCPUs (AMD EPYC)."]}